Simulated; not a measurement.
{"formula": "K3PO4·7H2O", "space_group": "P2_1", "property": "electric field gradients and quadrupole couplings", "method": {"name": "r²SCAN", "program": "dft", "known_error": "In our tests on 74 crystals, 83 quadrupole couplings of various elements lay typically 10% from the measured ones, and within 25% four times in five, though small ones can be far off."}, "notes": ["The gradients are for atoms at rest. Vzz is the tensor's principal value of largest size. A coupling is the size of eQVzz/h, for the isotope's tabulated quadrupole moment Q (Stone, IAEA, INDC(NDS)-0833, 2021). A site's number counts its element's sites in the structure's order.", "Our tests had no ²H. Where water or a CH₃, NH₃ or NH₄ group turns, a measured coupling is an average, and can be far smaller.", "The remaining notes are on the crystal's structure and ground state.", "The gap in r²SCAN is typically 20 to 30% too narrow, by our tests."], "caution": "Some of these results are doubtful; see the notes after them.", "structure": {"cell": {"a": 7.838, "b": 9.311, "c": 8.428, "beta": 108.93}, "sites": [["K", "2a", 0.0265, 0, 0.3161], ["K", "2a", 0.0745, 0.1273, 0.7673], ["K", "2a", 0.3545, 0.6045, 0.1241], ["H", "2a", 0.0389, 0.3237, 0.4142], ["H", "2a", 0.0749, 0.7786, 0.9373], ["H", "2a", 0.1155, 0.2027, 0.1343], ["H", "2a", 0.1596, 0.7684, 0.6055], ["H", "2a", 0.2629, 0.3481, 0.3466], ["H", "2a", 0.2942, 0.4724, 0.4783], ["H", "2a", 0.3314, 0.9692, 0.9906], ["H", "2a", 0.3251, 0.8467, 0.8569], ["H", "2a", 0.3423, 0.2987, 0.9523], ["H", "2a", 0.3505, 0.4163, 0.8166], ["H", "2a", 0.3437, 0.1025, 0.5137], ["H", "2a", 0.3471, 0.7865, 0.4594], ["H", "2a", 0.3666, 0.9618, 0.6243], ["H", "2a", 0.4026, 0.8792, 0.3313], ["P", "2a", 0.4749, 0.1493, 0.2479], ["O", "2a", 0.0053, 0.6948, 0.9499], ["O", "2a", 0.0311, 0.7607, 0.5377], ["O", "2a", 0.2122, 0.4413, 0.3671], ["O", "2a", 0.2667, 0.8816, 0.9369], ["O", "2a", 0.2781, 0.381, 0.8851], ["O", "2a", 0.311, 0.1772, 0.3085], ["O", "2a", 0.3103, 0.8102, 0.3402], ["O", "2a", 0.3275, 0.0619, 0.6156], ["O", "2a", 0.3899, 0.776, 0.6928], ["O", "2a", 0.412, 0.1394, 0.0549], ["O", "2a", 0.4337, 0.5066, 0.6766]], "relaxed_in": "r²SCAN", "starting_structure": "a measured one, of the deuterated compound, from the Crystallography Open Database"}, "values": {"sites": {"K1": {"Vzz_1e21_V_per_m2": 1.79, "asymmetry": 0.52, "Vzz_axis": "at 54° to the line to its nearest atom, an H", "isotope": "39K", "quadrupole_coupling_size_MHz": 2.61, "highest_NQR_line_MHz": 1.36}, "K2": {"Vzz_1e21_V_per_m2": -1.25, "asymmetry": 0.78, "Vzz_axis": "at 79° to the line to its nearest atom, an H", "isotope": "39K", "quadrupole_coupling_size_MHz": 1.82, "highest_NQR_line_MHz": 0.999}, "K3": {"Vzz_1e21_V_per_m2": -1.74, "asymmetry": 0.74, "Vzz_axis": "at 20° to its shortest bond (to O)", "isotope": "39K", "quadrupole_coupling_size_MHz": 2.54, "highest_NQR_line_MHz": 1.38}, "H1": {"Vzz_1e21_V_per_m2": 3.59, "asymmetry": 0.09, "isotope": "2H", "quadrupole_coupling_size_MHz": 0.248, "highest_NQR_line_MHz": 0.192}, "H2": {"Vzz_1e21_V_per_m2": 3.53, "asymmetry": 0.12, "isotope": "2H", "quadrupole_coupling_size_MHz": 0.244, "highest_NQR_line_MHz": 0.19}, "H3": {"Vzz_1e21_V_per_m2": 3.21, "asymmetry": 0.12, "isotope": "2H", "quadrupole_coupling_size_MHz": 0.222, "highest_NQR_line_MHz": 0.173}, "H4": {"Vzz_1e21_V_per_m2": 3.13, "asymmetry": 0.12, "isotope": "2H", "quadrupole_coupling_size_MHz": 0.216, "highest_NQR_line_MHz": 0.169}, "H5": {"Vzz_1e21_V_per_m2": 2.93, "asymmetry": 0.11, "isotope": "2H", "quadrupole_coupling_size_MHz": 0.202, "highest_NQR_line_MHz": 0.157}, "H6": {"Vzz_1e21_V_per_m2": 2.96, "asymmetry": 0.12, "isotope": "2H", "quadrupole_coupling_size_MHz": 0.204, "highest_NQR_line_MHz": 0.16}, "H7": {"Vzz_1e21_V_per_m2": 3.03, "asymmetry": 0.12, "isotope": "2H", "quadrupole_coupling_size_MHz": 0.209, "highest_NQR_line_MHz": 0.163}, "H8": {"Vzz_1e21_V_per_m2": 3.21, "asymmetry": 0.13, "isotope": "2H", "quadrupole_coupling_size_MHz": 0.222, "highest_NQR_line_MHz": 0.173}, "H9": {"Vzz_1e21_V_per_m2": 3.06, "asymmetry": 0.1, "isotope": "2H", "quadrupole_coupling_size_MHz": 0.212, "highest_NQR_line_MHz": 0.164}, "H10": {"Vzz_1e21_V_per_m2": 3.12, "asymmetry": 0.12, "isotope": "2H", "quadrupole_coupling_size_MHz": 0.216, "highest_NQR_line_MHz": 0.168}, "H11": {"Vzz_1e21_V_per_m2": 3.28, "asymmetry": 0.1, "isotope": "2H", "quadrupole_coupling_size_MHz": 0.227, "highest_NQR_line_MHz": 0.176}, "H12": {"Vzz_1e21_V_per_m2": 3.62, "asymmetry": 0.11, "isotope": "2H", "quadrupole_coupling_size_MHz": 0.25, "highest_NQR_line_MHz": 0.194}, "H13": {"Vzz_1e21_V_per_m2": 3.56, "asymmetry": 0.1, "isotope": "2H", "quadrupole_coupling_size_MHz": 0.246, "highest_NQR_line_MHz": 0.19}, "H14": {"Vzz_1e21_V_per_m2": 3.13, "asymmetry": 0.13, "isotope": "2H", "quadrupole_coupling_size_MHz": 0.216, "highest_NQR_line_MHz": 0.169}, "P": {"Vzz_1e21_V_per_m2": 0.66, "asymmetry": 0.41}, "O1": {"Vzz_1e21_V_per_m2": -13.1, "asymmetry": 0.86, "isotope": "17O", "quadrupole_coupling_size_MHz": 8.09, "highest_NQR_line_MHz": 2.19}, "O2": {"Vzz_1e21_V_per_m2": -12.8, "asymmetry": 0.93, "isotope": "17O", "quadrupole_coupling_size_MHz": 7.95, "highest_NQR_line_MHz": 2.13}, "O3": {"Vzz_1e21_V_per_m2": -11.2, "asymmetry": 0.91, "isotope": "17O", "quadrupole_coupling_size_MHz": 6.96, "highest_NQR_line_MHz": 1.87}, "O4": {"Vzz_1e21_V_per_m2": -12.9, "asymmetry": 0.81, "isotope": "17O", "quadrupole_coupling_size_MHz": 7.99, "highest_NQR_line_MHz": 2.18}, "O5": {"Vzz_1e21_V_per_m2": -12.3, "asymmetry": 0.9, "isotope": "17O", "quadrupole_coupling_size_MHz": 7.59, "highest_NQR_line_MHz": 2.04}, "O6": {"Vzz_1e21_V_per_m2": 7.89, "asymmetry": 0.19, "isotope": "17O", "quadrupole_coupling_size_MHz": 4.88, "highest_NQR_line_MHz": 1.45}, "O7": {"Vzz_1e21_V_per_m2": -13.4, "asymmetry": 0.82, "isotope": "17O", "quadrupole_coupling_size_MHz": 8.3, "highest_NQR_line_MHz": 2.26}, "O8": {"Vzz_1e21_V_per_m2": -13.1, "asymmetry": 0.9, "isotope": "17O", "quadrupole_coupling_size_MHz": 8.13, "highest_NQR_line_MHz": 2.18}, "O9": {"Vzz_1e21_V_per_m2": 8.31, "asymmetry": 0.12, "isotope": "17O", "quadrupole_coupling_size_MHz": 5.15, "highest_NQR_line_MHz": 1.54}, "O10": {"Vzz_1e21_V_per_m2": 8.1, "asymmetry": 0.33, "isotope": "17O", "quadrupole_coupling_size_MHz": 5.01, "highest_NQR_line_MHz": 1.47}, "O11": {"Vzz_1e21_V_per_m2": 8.09, "asymmetry": 0.07, "isotope": "17O", "quadrupole_coupling_size_MHz": 5.01, "highest_NQR_line_MHz": 1.5}}}, "ground_state": {"method": "r²SCAN", "program": "dft", "energy_above_hull_meV_per_atom": 0, "magnetic_order": "none"}, "notes_on_the_results": {"notes": ["Where the asymmetry is near 1, Vzz's sign and axis say little."]}, "run_times": {"this_property": ["r²SCAN single point with electric field gradients (58 atoms, 72 k-points): 25 s on 16 vCPUs (AMD EPYC)."]}}